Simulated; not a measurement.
{"formula": "Zr2Cd", "space_group": "I4/mmm", "property": "relaxed structure and formation energy", "method": {"name": "r²SCAN", "program": "dft", "known_error": "On alloys and other crystals with few anions or none in our tests, it missed measured formation enthalpies by 0.05 eV per atom and volumes by 1.5% on average. Its competing phases and elements may have used one too. Put on one zero, their energies agreed within 0.13 meV per atom in nine of ten, but about one magnetic run in fifty ended in another state."}, "notes": ["A learned potential took the relaxation's first steps, and DFT finished it. No distortion of lower symmetry was looked for, except any that an order of spins or orbitals brings, so the crystal may be unstable against one.", "The hull is built from a list of measured and predicted phases of these elements, in the same method. Most of those were relaxed by a learned potential and then loosely by DFT, which in a few left the potential's cell as it was.", "In our tests the cohesive energies of 22 transition metals missed by 0.4 eV per atom on average, and a compound carries its elements' errors in proportion.", "The states at the Fermi level are averaged over about 0.1 eV.", "The formation energy is relative to ω-Zr (lower in r²SCAN than its usual form) and hcp Cd.", "Our list of phases has no other structure of this formula, so none was compared."], "values": {"formation_energy_eV_per_atom": -0.128, "energy_above_hull_meV_per_atom": 0, "cohesive_energy_eV_per_atom": 4.28, "band_gap_eV": 0.0, "states_at_fermi_level_per_eV_per_atom": 0.87, "unenhanced_sommerfeld_coefficient_mJ_per_K2_per_mol_of_atoms": 2.05, "density_g_per_cm3": 7.34, "volume_Å3_per_atom": 22.25, "magnetic_order": "none", "dimensions_of_bonding": 3, "is_polar": false, "nearest_neighbours_Å": {"Cd–Cd": 3.09, "Zr–Zr": 3.09}, "neighbours": {"Zr": "8 Zr (4 at 3.09 and 4 at 3.15 Å) and 4 Cd at 3.21 Å [cuboctahedron]", "Cd": "4 Cd at 3.09 Å and 8 Zr at 3.21 Å [cuboctahedron]"}, "lowest_mixture_of_other_formulas": [{"formula": "Zr5Cd3", "space_group": "P4/mmm", "share_of_atoms": 0.667, "formation_energy_eV_per_atom": -0.134, "structure_is_from": "Alexandria"}, {"formula": "Zr3Cd", "space_group": "Pm-3n", "share_of_atoms": 0.333, "formation_energy_eV_per_atom": -0.097, "structure_is_by_analogy": true}], "energy_above_that_mixture_meV_per_atom": -6}, "structure": {"cell": {"a": 3.091, "c": 13.974}, "sites": [["Zr", "4e", 0, 0, 0.3313], ["Cd", "2a", 0, 0, 0]], "relaxed_in": "r²SCAN", "before_relaxation": {"source": "a calculated one from the Materials Project", "space_group": "I4/mmm", "cell": {"a": 3.091, "c": 14}, "sites": [["Zr", "4e", 0, 0, 0.3312], ["Cd", "2a", 0, 0, 0]]}}, "notes_on_the_results": {"notes": ["The relaxed crystal is itself among the listed phases, one from the Materials Project, and the Materials Project or the COD lists a sample in its space group.", "No lower state came from starting with parallel or opposed spins."]}, "run_times": {"relaxation_and_ground_state": ["r²SCAN single point, 15 runs: from 5 s (3 atoms, 128 k-points, spin-polarised) to 12 s (6 atoms, 256 k-points, spin-polarised, light settings) on 4 vCPUs (AMD EPYC), summing to 2.2 min.", "r²SCAN relaxation (3 atoms, 576 k-points, 5 steps): 10 s on 4 vCPUs (AMD EPYC).", "r²SCAN relaxation (3 atoms, 3,087 k-points, 6 steps): 15 s on 16 vCPUs (AMD EPYC).", "r²SCAN single point with band energies (3 atoms, 675 k-points, bands at 283 k-points): 8 s on 4 vCPUs (AMD EPYC).", "Together these used 14 vCPU-minutes."]}}